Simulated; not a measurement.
{"film": "amorphous In–Zn oxide (In:Zn = 1:2)", "defect": "an oxygen vacancy", "method": "Plane-wave PAW DFT in VASP 6.6.1, with the potentials In_d, Ga_d_GW, Zn, O and H, at 450 eV, in a periodic amorphous cell of about 72 metal atoms, made self-consistent at the one k-point (¼, ¼, ¼). Each run begins with a rough one in PBEsol, which in a charged cell gives a BRMIX warning, as it starts from neutral atoms. Every run is a single point at a structure that r²SCAN relaxed in our DFT code, in a cell that a learned potential had quenched. A defect's structure is a minimum from a search about one site. It needn't be the lowest there, nor its charge the stable one. The cell has one defect for about 100 O, and a uniform background cancels any charge. Its O are matched to the perfect film's by the least movement, which also names any vacant site, and a distance from the defect is from the nearest of that site and its H. The O K edge is the absorption of X-rays by one O's 1s electron, in the dipole approximation, as the mean of three polarisations. The cell is made self-consistent, without spin, with a whole 1s electron or half of one taken from that O and from the cell, in the meta-GGA r²SCAN or LAK. With that density held, the empty levels are found at four special k-points. A line's energy is its level, plus the cost in total energy of the whole hole in the same functional, plus one constant for each method, which puts crystalline ZnO's highest peak at 537.6 eV, the median of seven published spectra, which span 1.1 eV. Lines are Gaussians, 1 eV wide at half height, and there are no vibrations or excitations of a second electron. Everything is for 528 to 548 eV. The edge is where the cross-section first reaches 0.25 Mb, the mean energy is weighted by it, and a peak is a maximum that stands out by 3% of the highest. An initial-state shift is the depth of r²SCAN's 1s level with no hole, less the mean in the perfect cell. For that, the levels of the half of the atoms that lie furthest from the defect are aligned with the perfect cell's. The O is the hydroxyl's, or at a vacancy the one within 4 Å whose level the vacancy changes most, up or down. It's compared with the O at the same site of the perfect film. A film's spectrum would be the mean over all its O. The initial-state shifts aren't corrected for the charged defect's periodic images or background. In, Ga and Zn count as bonded to O within 2.65, 2.35 and 2.5 Å, and to H within 2.45, 2.2 and 2.25, and H to O within 1.3.", "film's_making": "The film is modelled by 7 cubic, periodic and stoichiometric cells of 156 atoms, with no surface and no hydrogen of their own. A learned potential cooled each from a melt, at 10 K/ps from 1,900 to 700 K, at no pressure. 1 more of this film's cells was dropped for beginning to crystallise. r²SCAN relaxed the cells to zero pressure, though a cube keeps a shear stress of about 1 GPa, and aged them: it put a vacancy (neutral, and +2) or a proton at each O, or a hydride beside each metal atom, relaxed, undid that and relaxed again, and kept any form that was over 0.04 eV lower with no O–O or metal–metal bond. A wider search can still find lower ones. A sputtered or ALD film isn't made so, and its structure may differ.", "known_errors": "At three sites in r²SCAN with a whole hole, a 3×3×3 mesh in place of the four k-points changed the cross-section by 1% on average, and moved the edge and peaks by at most 0.1 eV, though a faint peak can come or go. No larger cell was tried, and no second code has repeated a spectrum.", "lab_check": "Six measured peaks of crystalline β-Ga₂O₃, In₂O₃ and Mg(OH)₂ were compared with our nearest ones. On the scale that we had fixed beforehand, from the highest peaks of ZnO and MgO, r²SCAN's with a whole hole were 1.0 eV off on average, or 30% of the peaks' spacing, which misses our bar of 15%. That matched different peaks of MgO, so after seeing the spectra we set the scale here on ZnO alone. On it the miss is 0.5 eV (15%) with a whole hole in either functional, which is no fresh test. Half a hole does as well on the oxides, but gives no separate first peak in the hydroxide. The heights weren't checked, and we found no measured spectrum of a film like these or of a defect.", "series": "O K edges: oxygen vacancies in amorphous In–Zn oxide (In:Zn = 1:2)", "cell": {"name": "cell 6, site 130", "atoms_with_no_defect": "In24 Zn48 O84", "side_Å": 12.61, "film's_density_g/cm³": 6.17}, "charge": "+2", "metals_about_the_vacant_site_in_the_perfect_film": "Zn3", "atoms_within_4_Å_of_the_defect_or_described_below,_by_their_numbers_in_this_cell,_xyz_in_Å": "the vacant site: 0.00 0.00 0.00; Zn 49: -0.47 -0.68 1.90; Zn 63: 1.02 1.87 0.43; O 94: -0.10 -2.31 0.97; O 148: -1.43 1.36 -1.54; Zn 33: 0.00 -2.59 -0.97; O 112: 1.75 1.80 -1.27; Zn 36: -1.33 -0.29 -2.50; Zn 68: -0.03 2.49 -2.03; O 79: -2.56 -1.33 -1.45; O 127: 0.17 2.60 1.93; O 122: -2.33 -0.86 2.15; O 121: 0.72 -0.14 3.23; O 120: -0.23 -1.94 -2.84; O 146: 2.00 -2.57 -1.38; O 91: 2.86 1.75 1.27; In 22: -3.54 -1.01 0.33; Zn 26: 1.61 -2.80 1.94; O 80: 3.03 -1.48 2.08; Zn 41: 2.79 0.49 2.81", "O": "atom 79", "is": "the most changed O within 4 Å", "neighbours_(and_how_many_O_each_metal_has)": "Zn at 1.93 Å (4 O), In at 2.05 Å (5 O), In at 2.13 Å (6 O)", "from_the_defect_Å": 3.23, "in_the_perfect_film": "Zn at 1.97 Å (4 O), In at 2.09 Å (5 O), In at 2.17 Å (6 O), In at 2.28 Å (5 O)", "moved_from_there_Å": 0.11, "initial-state_shift_in_r²SCAN_eV": -0.91, "of_which_the_change_from_the_perfect_film_eV": -0.49, "absorption_in_the_perfect_film": {"cross-section_in_Mb_at_every_0.5_eV_from_528_eV": {"r²SCAN, whole hole": "0.00 0.00 0.00 0.00 0.01 0.04 0.10 0.22 0.40 0.63 0.73 0.69 0.61 0.52 0.54 0.62 0.72 0.83 0.94 1.09 1.09 0.84 0.69 0.64 0.57 0.49 0.49 0.49 0.46 0.43 0.41 0.37 0.35 0.33 0.31 0.32 0.32 0.31 0.29 0.26 0.26", "r²SCAN, half a hole": "0.00 0.00 0.00 0.01 0.04 0.09 0.16 0.28 0.46 0.62 0.68 0.68 0.62 0.60 0.64 0.68 0.75 0.77 0.88 1.17 1.24 1.08 0.98 0.88 0.72 0.66 0.66 0.63 0.59 0.56 0.52 0.48 0.44 0.40 0.40 0.39 0.37 0.34 0.31 0.30 0.31", "LAK, whole hole": "0.00 0.00 0.00 0.00 0.01 0.04 0.11 0.23 0.41 0.60 0.67 0.65 0.60 0.53 0.55 0.64 0.72 0.82 0.90 1.04 1.02 0.79 0.66 0.62 0.55 0.48 0.46 0.46 0.45 0.43 0.40 0.37 0.35 0.32 0.31 0.32 0.32 0.30 0.28 0.26 0.25"}, "peaks_in_eV_(and_Mb)": {"r²SCAN, whole hole": "533.0 (0.73), 537.7 (1.14)", "r²SCAN, half a hole": "533.2 (0.69), 537.8 (1.26)", "LAK, whole hole": "533.0 (0.67), 537.7 (1.07)"}, "edge_eV": {"r²SCAN, whole hole": 531.6, "r²SCAN, half a hole": 531.39, "LAK, whole hole": 531.57}, "mean_energy_eV": {"r²SCAN, whole hole": 538.51, "r²SCAN, half a hole": 538.71, "LAK, whole hole": 538.5}}, "absorption_with_the_defect": {"cross-section_in_Mb_at_every_0.5_eV_from_528_eV": {"r²SCAN, whole hole": "0.00 0.00 0.00 0.01 0.05 0.12 0.20 0.32 0.48 0.66 0.69 0.59 0.52 0.50 0.54 0.60 0.66 0.72 0.80 0.94 0.94 0.87 0.84 0.71 0.56 0.48 0.43 0.43 0.43 0.42 0.43 0.43 0.39 0.38 0.38 0.34 0.30 0.29 0.29 0.31 0.34", "r²SCAN, half a hole": "0.00 0.00 0.02 0.06 0.11 0.17 0.24 0.36 0.52 0.66 0.68 0.63 0.60 0.59 0.61 0.68 0.69 0.67 0.80 0.95 1.03 1.10 1.06 0.87 0.74 0.63 0.60 0.58 0.53 0.55 0.57 0.53 0.50 0.48 0.43 0.37 0.34 0.33 0.33 0.36 0.38", "LAK, whole hole": "0.00 0.00 0.00 0.02 0.06 0.13 0.20 0.32 0.49 0.64 0.64 0.58 0.52 0.51 0.55 0.59 0.64 0.67 0.77 0.91 0.90 0.84 0.81 0.68 0.53 0.46 0.41 0.42 0.42 0.40 0.42 0.42 0.39 0.38 0.37 0.33 0.30 0.29 0.29 0.30 0.33"}, "peaks_in_eV_(and_Mb)": {"r²SCAN, whole hole": "532.8 (0.70), 537.7 (0.96)", "r²SCAN, half a hole": "532.8 (0.69), 535.8 (0.70), 538.7 (1.12), 542.9 (0.57)", "LAK, whole hole": "532.7 (0.66), 537.7 (0.93)"}, "edge_eV": {"r²SCAN, whole hole": 531.24, "r²SCAN, half a hole": 531.04, "LAK, whole hole": 531.24}, "mean_energy_eV": {"r²SCAN, whole hole": 538.53, "r²SCAN, half a hole": 538.69, "LAK, whole hole": 538.52}}, "change_from_the_perfect_film_eV": {"edge": {"r²SCAN, whole hole": -0.37, "r²SCAN, half a hole": -0.35, "LAK, whole hole": -0.34}, "mean energy": {"r²SCAN, whole hole": 0.02, "r²SCAN, half a hole": -0.03, "LAK, whole hole": 0.02}}, "run_times": ["r²SCAN ground state, with core levels and field gradients, in VASP, 2 runs (155 to 156 atoms): 397 to 497 s each on 16 vCPUs (AMD EPYC).", "r²SCAN single point with a core hole, and its absorption at that density, in VASP, 2 runs (155 to 156 atoms): 1,746 to 1,886 s each on 16 vCPUs (AMD EPYC, Intel Xeon).", "r²SCAN single point with half a core hole, and its absorption at that density, in VASP, 2 runs (155 to 156 atoms): 1,750 to 1,967 s each on 16 vCPUs (AMD EPYC).", "LAK single point with a core hole, and its absorption at that density, in VASP, 2 runs (155 to 156 atoms): 1,524 to 1,725 s each on 16 vCPUs (AMD EPYC, Intel Xeon).", "LAK ground state, with core levels and field gradients, in VASP, 2 runs (155 to 156 atoms): 445 to 628 s each on 16 vCPUs (AMD EPYC, Intel Xeon)."]}